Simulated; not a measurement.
{"step": "Ta(NH)I* → TaNI* + H*", "face": "ε-TaN(10-11)", "about": "Part of a network of reactions for the thermal atomic layer deposition of TaN on itself. The slab was cut from the crystal at rev-vdW-DF2's lattice (a = 5.210, c = 2.913 Å), and is 9.2 Å thick, with its lowest 58% of atoms held and N outermost. In rev-vdW-DF2 it had the lowest surface energy of 12 endings with the film's own formula, of 4 low-index faces that aren't polar, each in its smallest cell. In rev-vdW-DF2's tests of this slab with Cl, CO and an adatom, a finer k-mesh than the energies' moved an energy of adsorption by up to 0.02 eV (0.7%), a wider cell (where the site was the same) by 0.006 eV (0.3%), and more held layers by 0.03 eV (1.1%), where the percentages are of those energies' mean size. Vibrations are taken on a rigid slab, so by the reduced mass the stretch of a bond to one of its N, other than H's, can be a quarter or more too low. The film is taken to be this form of the crystal, though it may grow in another, or be amorphous.", "method": "Plane-wave PAW DFT in our DFT code. rev-vdW-DF2 made the structures and vibrations, from starts that learned potentials proposed, and r²SCAN+rVV10, optB88-vdW and RPBE are single points on those structures. optB88-vdW is close kin to rev-vdW-DF2, so their agreement shows little, and RPBE has no dispersion, so it binds large fragments too weakly. A star marks what is adsorbed. Each fragment is alone in its cell on a clean face, where a film that grows is crowded and rough. Energies are electronic, with no zero-point energy unless they say so. The slab is Ta48N48, with its lowest 56 atoms held, in a cell of 1.12 nm² by 25 Å, with a dipole correction. Its k-mesh is 2×2 shifted for structures and 3×3 shifted for energies, which are extrapolated from a Gaussian smearing of 0.2 eV. Each energy had a search for lower electronic states. rev-vdW-DF2's also tested for a magnet, and the other methods have spin only where it found one. Wavenumbers are with the slab held still, so by the reduced mass the stretch of a bond to one of its atoms is too low, by up to about half where that atom is much the lighter. Reactants and products are each at their lowest found, and apart, from runs that aren't among those timed here. Atoms count as bonded within 1.22 times the sum of their covalent radii plus 0.1 Å, and hollows of different stacking aren't told apart.", "search": "The learned potential PET-MAD began 18 scans and 40 guesses with the bonds half made, and refined the lowest, which it also tried at 24 other places. Another learned potential climbed from 32 copies of the lowest tops. DFT tried 2 of the lowest paths, and a lower one may exist. Moves between sites and conformers are taken to be faster than the step. One calculator jumped between all these structures, which is the likely cause of any warning on its trajectory's energy.", "known_errors": ["Against 15 barriers of small molecules on Ru, Rh, Ir and NiAl, derived from measurements (three are those of functionals that match molecular beams, one of them RPBE), the mean absolute error was 0.41 eV (46% of the mean size) in rev-vdW-DF2, 0.50 (55%) in r²SCAN+rVV10, 0.35 (39%) in optB88-vdW and 0.16 (18%) in RPBE. On average rev-vdW-DF2 put the 7 from the gas 0.56 eV (77%) too low, the 5 splittings on the surface 0.29 eV (31%) too low and the 3 recombinations 0.28 eV (22%) too high. In rev-vdW-DF2, 29 differences between them of over 0.2 eV (0.87 on average) were 58% off, and 86% had the right sign. So rev-vdW-DF2 missed our pass mark (0.2 eV and 25%, with differences under 50% off and 85% right in sign). RPBE met it. Trends between faces are barely tested. No measured case had a halogen, a precursor or a large ligand, or was on Mo or a silicide.", "In all 26 whole reactions that were checked against tabulated enthalpies (of metal halides, carbonyls and RuO₄), all four methods put the way from the gaseous precursor to the film too far uphill, by a mean 1.6 to 1.9 eV a molecule (47% to 57% of the mean size). Their spread doesn't show this error, and how it's shared among the steps is unknown.", "A random 162 steps were searched again on PET-MAD alone, about three times as hard and from another seed. In rev-vdW-DF2 its top was over 0.1 eV lower (about 14% of a typical barrier) in 24, and that much higher in 11. Only 10 of the lower ones were converged saddles that lead to the products, and those were at most 0.5 eV lower.", "As a test of the program alone, VASP made r²SCAN+rVV10 single points on the same structures for 1099 steps of smaller fragments without spin. Its barriers differed from our DFT code's by a mean 0.004 eV (0.6% of their mean size), and by at most 0.03."], "outcome": "The top is a saddle that was converged on DFT's forces, with a negative curvature along its mode. DFT relaxations from its two sides gave the structures before and after it. Those could stop at 0.05 eV/Å, so either may be a shelf and no true minimum.", "top_above_the_reactants_eV": {"rev-vdW-DF2": 0.78, "r²SCAN+rVV10": 0.87, "optB88-vdW": 0.89, "RPBE": 0.99, "range": "0.21 eV, 24% of their mean size (0.11 eV without RPBE)"}, "reaction_energy_eV": {"rev-vdW-DF2": -0.69, "r²SCAN+rVV10": -0.68, "optB88-vdW": -0.65, "RPBE": -0.49, "range": "0.20 eV, 32% of their mean size (0.04 eV without RPBE)", "signs": "agree"}, "rates": {"about": "By transition-state theory, at kT/h over the highest in free energy of the top and the two sides, with no tunnelling, diffusion or count of equivalent paths. Where two fragments meet, a constant is per site, and is to be multiplied by both coverages. The adsorbate's atoms vibrate harmonically on a rigid slab, with imaginary modes and those under 50 cm⁻¹ raised to that, which understates the entropy of what is loosely bound.", "°C": [200, 300, 400], "forward": {"rev-vdW-DF2_zero_point_change_to_the_top_eV": -0.15, "rev-vdW-DF2_prefactor_over_the_top_at_300_°C_per_s": "6.9e+12", "log10_rate_constant_per_s": {"rev-vdW-DF2": [6.0, 7.3, 8.1], "r²SCAN+rVV10": [5.1, 6.5, 7.5], "optB88-vdW": [4.9, 6.3, 7.3], "RPBE": [3.9, 5.5, 6.6], "range": [2.1, 1.8, 1.5], "range_without_RPBE": [1.1, 1.0, 0.8]}}, "backward": {"rev-vdW-DF2_zero_point_change_to_the_top_eV": -0.06, "rev-vdW-DF2_prefactor_over_the_top_at_300_°C_per_s": "1.0e+13", "log10_rate_constant_per_s": {"rev-vdW-DF2": [-2.1, 0.6, 2.5], "r²SCAN+rVV10": [-3.0, -0.1, 1.9], "optB88-vdW": [-2.8, 0.0, 2.0], "RPBE": [-2.1, 0.6, 2.5], "range": [0.9, 0.7, 0.6], "range_without_RPBE": [0.9, 0.7, 0.6]}}}, "in_rev-vdW-DF2": {"apart": {"Ta(NH)I*": "Ta to 1 N and 4 Ta; N to 2 Ta", "TaNI*": "Ta to 2 N and 4 Ta; N to 2 Ta", "H*": "H to 2 Ta"}, "along_the_path": {"before": {"eV_against_the_top_on_the_structures_mesh": -0.57, "parting_N3–H4_Å": 1.02, "bonded": "Ta to 2 N and 4 Ta; N to 2 Ta"}, "top": {"eV_against_the_top_on_the_structures_mesh": 0.0, "parting_N3–H4_Å": 1.3, "bonded": "Ta to 2 N and 4 Ta; N to 2 Ta; H to 1 Ta"}, "after": {"eV_against_the_top_on_the_structures_mesh": -1.08, "parting_N3–H4_Å": 2.37, "bonded": "Ta to 2 N and 4 Ta; N to 2 Ta; H to 2 Ta"}}, "at_the_top": {"bonds_to_the_slab_Å": {"Ta1–N(s)": [1.98, 2.08], "Ta1–Ta(s)": [2.87, 2.98, 3.02, 3.51], "N3–Ta(s)": [2.23, 2.31], "H4–Ta(s)": [1.98]}, "own_bonds_Å": {"Ta1–I2": 2.68, "Ta1–N3": 1.92, "N3–H4": 1.3}, "bader_charge_e": 0.06, "bader_charges_e": {"Ta1": 1.88, "I2": -0.5, "N3": -1.32, "H4": -0.0}, "work_function_eV": {"clean": 4.28, "with_it": 4.51}, "d_band_centre_of_the_bonded_atoms_when_clean_eV": 0.95, "largest_move_of_a_slab_atom_Å": 0.21, "wavenumbers_cm-1": "1263i 20 25 95 128 166 230 336 413 669 915 1428", "structure_Å": "Ta1 0.00 0.00 1.04; I2 -0.37 1.05 3.47; N3 1.41 -1.29 0.84; H4 2.66 -1.46 0.55; Ta(s) -1.68 0.32 -1.27; Ta(s) 0.35 -2.38 -0.78; Ta(s) 0.28 2.93 -0.87; N(s) 0.40 0.88 -0.80; Ta(s) 2.54 0.21 -0.50; N(s) -1.25 -1.26 0.18"}}, "run_times": ["a search for a fragment's poses with the learned potential PET-MAD (100 atoms): 606 s on 16 vCPUs (AMD EPYC).", "a search for a step's saddles with the learned potential PET-MAD (100 atoms): 944 s on 16 vCPUs (Intel Xeon).", "rev-vdW-DF2 search for a saddle and its ends in our DFT code, with the learned potential PET-MAD choosing the steps (100 atoms): 4,481 s on 16 vCPUs (Intel Xeon).", "rev-vdW-DF2 relaxation of a slab in our DFT code (96 atoms): 72 s on 16 vCPUs (AMD EPYC).", "rev-vdW-DF2 single point on a slab in our DFT code, with a search for lower electronic states, 3 runs (96 to 100 atoms): 51 to 1,174 s each on 16 vCPUs (Intel Xeon).", "r²SCAN+rVV10 single point on a slab in our DFT code, with a search for lower electronic states, 2 runs (96 to 100 atoms): 514 to 565 s each on 16 vCPUs (AMD EPYC, Intel Xeon).", "optB88-vdW single point on a slab in our DFT code, with a search for lower electronic states, 2 runs (96 to 100 atoms): 78 to 121 s each on 16 vCPUs (AMD EPYC, Intel Xeon).", "RPBE single point on a slab in our DFT code, with a search for lower electronic states, 2 runs (96 to 100 atoms): 137 to 153 s each on 16 vCPUs (AMD EPYC, Intel Xeon).", "searches for saddles and their ends with a learned potential, and not DFT (100 atoms): 23 s on one shared H100.", "rev-vdW-DF2 force constants of an adsorbate by finite differences in our DFT code (100 atoms): 1,165 s on 16 vCPUs (Intel Xeon)."]}